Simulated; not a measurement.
{"formula": "CoInCrS3", "space_group": "P2_1/m", "property": "orbital make-up of the electronic states", "method": {"name": "r²SCAN, with Löwdin's projections of the states", "program": "our DFT code", "known_error": "In our tests on 61 crystals, our DFT code and VASP agreed within 0.05 eV on a centre and 1 point on a share nine times in ten, but another choice of orbitals often changes a share by 10 to 60% of itself, and typically moves a centre by 0.1 eV, or by 0.3 for an early metal's d and 0.7 for a metal's p."}, "notes": ["Our DFT code projects the states on free atoms' orbitals, made orthogonal by Löwdin's method, and our own script averages over energy, so counts and shares are approximate.", "A shell's centre is the mean energy of the middle 80% of its filled states, over all its element's atoms, and its marks are the means around their 10% and 90% points. Its count includes its share of the bonds, so a formally empty shell has one too.", "Energies are from the Fermi level, and states are counted down to −12 eV, or −17 for In 5s, In 5p, Cr 3d and S 3p. A shell may have gaps between its marks, so its centre is a mean and needn't be a level. Weight in a distant band can pull a mark far out, and the centre too.", "Densities of states are of both spins, and are converged to about 5%, except beside narrow peaks and in dips. Those at the Fermi level are averaged over about 0.1 eV, so beside a steep edge they take in its tail.", "The rest of the states lies in shells that aren't named, such as most elements' outer s, or in no orbital, as between the atoms. Most metals' empty p shells aren't projected on, so their neighbours' counts and shares take in part of that weight.", "These states are calculated without spin–orbit coupling, which would split In 5p.", "The remaining notes are on the crystal's structure and ground state.", "Without a U, r²SCAN can turn an insulating sulfide or selenide with moments into a metal, as r²SCAN did GaV₄S₈ in our tests, though most such metals had no gap in HSE06 either.", "r²SCAN can give a metal moments that are too large, or that the real one lacks, and can choose the wrong order.", "r²SCAN puts the magnetic metals Cr, Fe and Co too low in energy beside many of their compounds, so this crystal's energy above the hull may be too high."], "structure": {"cell": {"a": 7.64, "b": 3.528, "c": 9.478, "beta": 111.65}, "sites": [["Co", "2e", 0.0284, 0.25, 0.1025], ["In", "2e", 0.4868, 0.25, 0.7761], ["Cr", "2e", 0.9687, 0.25, 0.6564], ["S", "2e", 0.1673, 0.25, 0.9261], ["S", "2e", 0.2443, 0.25, 0.3342], ["S", "2e", 0.8369, 0.25, 0.3851]], "relaxed_in": "r²SCAN", "starting_structure": "a calculated one from the Alexandria database"}, "values": {"filled_shells": {"Co 3d": {"electrons_per_atom": 7.6, "centre_eV": -2.74, "lower_mark_eV": -5.2, "upper_mark_eV": -0.6}, "In 5s": {"electrons_per_atom": 1.8, "centre_eV": -3.41, "lower_mark_eV": -6.4, "upper_mark_eV": -0.9}, "In 5p": {"electrons_per_atom": 1.0, "centre_eV": null, "lower_mark_eV": null, "upper_mark_eV": -1.4}, "Cr 3d": {"electrons_per_atom": 4.8, "centre_eV": -2.72, "lower_mark_eV": -6.0, "upper_mark_eV": -1.2}, "S 3p": {"electrons_per_atom": 4.6, "centre_eV": -3.8, "lower_mark_eV": -6.0, "upper_mark_eV": -1.2}}, "states_at_the_fermi_level_per_eV_per_atom": 0.14, "mean_states_per_eV_per_atom_in_ranges_from_the_fermi_level": {"−1.5 to 0 eV": 0.61, "−0.3 to 0 eV": 0.25, "0 to 0.3 eV": 0.18, "0 to 1.5 eV": 0.4}, "shares_at_the_fermi_level_percent": {"S 3p": 46, "Co 3d": 37, "Cr 3d": 8, "In 5s": 4, "In 5p": 2, "the rest": 3}, "states_at_the_fermi_level_per_eV_per_atom_of_its_element": {"Co 3d": 0.3, "In 5s": 0.032, "In 5p": 0.016, "Cr 3d": 0.068, "S 3p": 0.13}}, "ground_state": {"method": "r²SCAN", "program": "our DFT code", "energy_above_hull_meV_per_atom": 153, "magnetic_order": "antiferromagnetic"}, "notes_on_the_results": {"notes": ["Part of In 5p lies far down, among the s bands, which pull its lower mark down to −13.7 eV, and can pull its centre too, which comes out at −5.54 eV, so neither is given as a value.", "Within 1.5 eV of the Fermi level the density of states, per eV and atom and averaged over about 0.1 eV, is highest (0.87) at −1.35 eV. Within 1.5 eV of the Fermi level it is lowest (0.13) at −0.05 eV."]}, "run_times": {"this_property": ["Our DFT code, r²SCAN single point with density of states (24 atoms, 120 k-points, 665-point k-mesh for the density of states, spin-polarised): 3.6 min on 16 vCPUs (AMD EPYC)."]}}